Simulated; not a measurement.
{"material": "amorphous Ga₀.₆Zr₀.₄O₁.₂₄N₀.₃₁ on Si", "family": "amorphous insulators on silicon, germanium and other cubic channels", "design": {"channel": "Si", "host": "Ga", "guest": "Zr", "share": 0.4, "nitrogen": 0.2}, "what": "one cell of amorphous Ga₀.₆Zr₀.₄O₁.₂₄N₀.₃₁", "formula": "Ga27Zr18N13O57", "method": "Quenched from the melt with the learned potential PET-MAD, which also gave the vibrations, and relaxed with its cell in r²SCAN (our DFT code). The gap with vibrations is from one snapshot, so its difference from the gap at rest is noisy. A gap is at Γ. It passes over one filled level for every 20 anions, and up to as many empty ones that are spread over fewer than ten atoms. The optical permittivity is from r²SCAN in VASP.", "check_against_measurements": {"summary": "This method failed its check, against internal photoemission from one group on 12 channels and photoemission from seven groups on silicon. Between channels, a change in the insulator's conduction edge over the channel's valence edge was 0.68 eV off (root mean square), where 0.5 was allowed and predicting no change gives 0.70. A change of insulator was 0.69 eV off for electrons, against 0.64, and 0.87 for holes, against 0.92. Without silica, both were about twice as far off as predicting no change. Against internal photoemission, the conduction edges of insulators other than silica lay 0.5 eV too low on silicon, on average, and 0.5 eV too high on germanium. Barriers for holes were 0.7 eV too high on average, and Al₂O₃'s and HfO₂'s on silicon 0.9 to 2.3 eV too high. Nine of the alloy channels weren't compared, SiGe among them. The channel's gap, which the barrier for electrons subtracts, is unchecked, as are the density, the permittivity and the bonds.", "properties": {}}, "caveats": ["By our own rule, a cell is partly crystallised if its cations' strongest Bragg peak is over half a perfect crystal's. Glassy ones have 0.15 to 0.4 of it, and some lie between.", "The hybrid's gaps of these glasses can miss those of real films by about 2 eV either way. Silica's is 9.9 eV against a measured 8.9 (Afanas'ev and Stesmans, 2000)."], "quench_ps": 15.0, "partly_crystallised": false, "density_g_cm3": 5.376, "optical_permittivity_zz": 4.424, "gap_ev": {"r2scan": 3.213, "hse06": 4.15, "dielectric_dependent_pbe0": 4.678, "dielectric_dependent_pbe0_with_vibrations": 4.536}, "cations": {"Ga": {"anions_around": 4.296, "median_bond_angstrom": 1.91}, "Zr": {"anions_around": 6.667, "median_bond_angstrom": 2.171}}, "largest_force_left_ev_angstrom": 0.054, "structure_from_learned_potential": {"lattice_angstrom": [[11.296, 0.0, 0.0], [0.0, 11.296, 0.0], [0.0, 0.0, 11.296]], "sites_fractional": [["Ga", 0.8733, 0.1996, 0.6885], ["O", 0.0555, 0.6071, 0.0268], ["O", 0.2158, 0.6838, 0.5158], ["O", 0.1809, 0.4119, 0.7452], ["O", 0.5737, 0.5427, 0.0737], ["O", 0.8835, 0.0639, 0.7931], ["Ga", 0.2174, 0.9006, 0.9853], ["Ga", 0.4293, 0.7854, 0.1449], ["O", 0.8783, 0.3897, 0.6648], ["Zr", 0.847, 0.1421, 0.164], ["N", 0.4154, 0.3637, 0.9199], ["O", 0.72, 0.2153, 0.042], ["Zr", 0.2491, 0.3832, 0.3209], ["Zr", 0.8515, 0.9738, 0.4036], ["O", 0.1735, 0.2531, 0.2375], ["O", 0.7462, 0.993, 0.2193], ["O", 0.2446, 0.8332, 0.832], ["Zr", 0.1646, 0.6381, 0.1675], ["O", 0.0286, 0.9854, 0.4405], ["O", 0.4225, 0.7412, 0.3104], ["Ga", 0.7442, 0.4763, 0.6924], ["Ga", 0.8819, 0.3424, 0.9412], ["N", 0.6959, 0.2685, 0.2729], ["O", 0.258, 0.9702, 0.3164], ["Ga", 0.6715, 0.6452, 0.166], ["Ga", 0.4925, 0.4118, 0.7874], ["O", 0.142, 0.8265, 0.1089], ["N", 0.4909, 0.0661, 0.2353], ["O", 0.3825, 0.6573, 0.684], ["O", 0.3008, 0.1635, 0.0376], ["O", 0.5054, 0.1004, 0.9376], ["O", 0.6563, 0.0406, 0.7327], ["O", 0.1169, 0.2862, 0.9168], ["O", 0.8858, 0.143, 0.3401], ["Ga", 0.9898, 0.3634, 0.5378], ["Zr", 0.3771, 0.2624, 0.5772], ["O", 0.2451, 0.3777, 0.5006], ["O", 0.3909, 0.8876, 0.5337], ["O", 0.3335, 0.659, 0.1115], ["Ga", 0.5304, 0.2286, 0.2796], ["Ga", 0.764, 0.522, 0.417], ["O", 0.3093, 0.5703, 0.9088], ["Zr", 0.2488, 0.5299, 0.6222], ["O", 0.5847, 0.9516, 0.424], ["N", 0.608, 0.528, 0.7742], ["O", 0.9483, 0.265, 0.0701], ["Zr", 0.7191, 0.0964, 0.8965], ["Ga", 0.4216, 0.0686, 0.0888], ["O", 0.1246, 0.6286, 0.7637], ["O", 0.5362, 0.2787, 0.6945], ["Ga", 0.356, 0.7454, 0.4633], ["Ga", 0.0856, 0.7946, 0.7387], ["Ga", 0.0958, 0.07, 0.5585], ["Zr", 0.0444, 0.657, 0.452], ["O", 0.971, 0.4693, 0.8684], ["Ga", 0.6315, 0.6898, 0.824], ["N", 0.2987, 0.1655, 0.7511], ["O", 0.4784, 0.0888, 0.5793], ["Zr", 0.5916, 0.9151, 0.6071], ["Ga", 0.624, 0.166, 0.6283], ["Ga", 0.9907, 0.5371, 0.7084], ["O", 0.3859, 0.4831, 0.2618], ["Ga", 0.152, 0.2491, 0.7575], ["O", 0.829, 0.6887, 0.1215], ["O", 0.8538, 0.6508, 0.4609], ["O", 0.1304, 0.5233, 0.312], ["O", 0.4976, 0.3233, 0.1411], ["N", 0.6026, 0.8018, 0.1616], ["O", 0.4613, 0.9195, 0.7533], ["N", 0.0605, 0.5097, 0.559], ["N", 0.0355, 0.2152, 0.6269], ["O", 0.7792, 0.8938, 0.5481], ["N", 0.7685, 0.1733, 0.5547], ["O", 0.9161, 0.8676, 0.2856], ["O", 0.1209, 0.0312, 0.9488], ["O", 0.3999, 0.4326, 0.6479], ["Ga", 0.5964, 0.9393, 0.2628], ["N", 0.379, 0.9115, 0.0412], ["Zr", 0.1255, 0.1909, 0.0789], ["Zr", 0.6633, 0.3783, 0.128], ["Zr", 0.3132, 0.9914, 0.6831], ["O", 0.1169, 0.7444, 0.3102], ["O", 0.0274, 0.0649, 0.1676], ["Zr", 0.1566, 0.4776, 0.9185], ["Zr", 0.0946, 0.9213, 0.2639], ["O", 0.218, 0.4518, 0.0911], ["O", 0.1343, 0.9515, 0.6743], ["O", 0.2581, 0.0998, 0.5301], ["O", 0.7505, 0.7343, 0.9258], ["O", 0.8758, 0.3915, 0.4167], ["O", 0.4979, 0.744, 0.9044], ["O", 0.6683, 0.4974, 0.5474], ["O", 0.9896, 0.7578, 0.6039], ["Ga", 0.7829, 0.2541, 0.4119], ["Ga", 0.497, 0.5795, 0.331], ["O", 0.7933, 0.2628, 0.8285], ["N", 0.6568, 0.5355, 0.2892], ["Zr", 0.394, 0.0422, 0.4038], ["N", 0.4148, 0.2396, 0.3981], ["Ga", 0.4961, 0.9161, 0.9136], ["O", 0.7976, 0.4661, 0.0163], ["Ga", 0.5418, 0.6019, 0.6219], ["Ga", 0.9768, 0.9794, 0.8938], ["Zr", 0.8866, 0.619, 0.9573], ["Ga", 0.3534, 0.7062, 0.8338], ["N", 0.6421, 0.7436, 0.6583], ["O", 0.8457, 0.6146, 0.7364], ["O", 0.4518, 0.6066, 0.4841], ["O", 0.6527, 0.9372, 0.9592], ["Ga", 0.3817, 0.2069, 0.8932], ["Zr", 0.7646, 0.8581, 0.0759], ["O", 0.8542, 0.0121, 0.0129], ["Zr", 0.401, 0.4784, 0.0619], ["Ga", 0.8162, 0.7388, 0.6052], ["O", 0.984, 0.8192, 0.8677]]}, "structure_after_r2scan": {"lattice_angstrom": [[11.171, 0.142, 0.052], [0.142, 11.306, 0.009], [0.052, 0.009, 11.296]], "sites_fractional": [["Ga", 0.87, 0.2093, 0.6916], ["O", 0.0615, 0.6104, 0.0225], ["O", 0.2054, 0.695, 0.5333], ["O", 0.1806, 0.4105, 0.7432], ["O", 0.5811, 0.5408, 0.0692], ["O", 0.8826, 0.0667, 0.7906], ["Ga", 0.2163, 0.9004, 0.9854], ["Ga", 0.4363, 0.7894, 0.1409], ["O", 0.8783, 0.3936, 0.6673], ["Zr", 0.8387, 0.1327, 0.173], ["N", 0.3797, 0.3721, 0.9142], ["O", 0.7128, 0.2054, 0.0486], ["Zr", 0.2373, 0.3951, 0.3132], ["Zr", 0.8673, 0.948, 0.404], ["O", 0.1666, 0.2592, 0.2388], ["O", 0.7742, 0.9561, 0.2301], ["O", 0.2402, 0.838, 0.8298], ["Zr", 0.1719, 0.6443, 0.1629], ["O", 0.0428, 0.9892, 0.4363], ["O", 0.4411, 0.7478, 0.3067], ["Ga", 0.7393, 0.4774, 0.6915], ["Ga", 0.911, 0.3353, 0.9423], ["N", 0.7031, 0.2639, 0.2717], ["O", 0.2738, 0.9884, 0.295], ["Ga", 0.6761, 0.6443, 0.165], ["Ga", 0.4762, 0.4156, 0.7865], ["O", 0.1408, 0.8246, 0.1104], ["N", 0.507, 0.066, 0.2279], ["O", 0.3796, 0.6495, 0.6896], ["O", 0.2957, 0.1658, 0.0397], ["O", 0.5023, 0.1033, 0.9359], ["O", 0.6545, 0.0376, 0.7328], ["O", 0.0899, 0.2815, 0.9194], ["O", 0.8707, 0.1218, 0.3531], ["Ga", 0.9901, 0.3701, 0.5362], ["Zr", 0.3684, 0.2612, 0.5736], ["O", 0.2397, 0.3795, 0.4907], ["O", 0.3743, 0.8899, 0.5221], ["O", 0.3436, 0.6611, 0.115], ["Ga", 0.5354, 0.2289, 0.2732], ["Ga", 0.7648, 0.5194, 0.4166], ["O", 0.3083, 0.5843, 0.9167], ["Zr", 0.2452, 0.5343, 0.6171], ["O", 0.5813, 0.9503, 0.422], ["N", 0.599, 0.5243, 0.7731], ["O", 0.9416, 0.2554, 0.088], ["Zr", 0.7188, 0.1008, 0.8974], ["Ga", 0.4213, 0.07, 0.0893], ["O", 0.1245, 0.6297, 0.762], ["O", 0.5159, 0.266, 0.7206], ["Ga", 0.332, 0.7533, 0.4383], ["Ga", 0.081, 0.7957, 0.7346], ["Ga", 0.094, 0.078, 0.5568], ["Zr", 0.0458, 0.6733, 0.4445], ["O", 0.9796, 0.4728, 0.8659], ["Ga", 0.6272, 0.6845, 0.8204], ["N", 0.288, 0.1615, 0.7523], ["O", 0.4753, 0.0857, 0.5818], ["Zr", 0.5926, 0.9173, 0.6065], ["Ga", 0.6139, 0.1684, 0.6383], ["Ga", 0.9908, 0.5386, 0.7063], ["O", 0.3852, 0.4849, 0.264], ["Ga", 0.1427, 0.2501, 0.759], ["O", 0.8347, 0.6867, 0.1197], ["O", 0.8493, 0.6482, 0.4632], ["O", 0.1182, 0.5411, 0.3091], ["O", 0.5036, 0.3273, 0.1343], ["N", 0.6086, 0.8022, 0.1524], ["O", 0.4566, 0.9167, 0.7484], ["N", 0.0568, 0.5176, 0.5537], ["N", 0.0326, 0.2209, 0.6253], ["O", 0.7775, 0.8944, 0.5459], ["N", 0.7571, 0.1929, 0.5684], ["O", 0.9639, 0.8157, 0.3296], ["O", 0.1162, 0.0305, 0.9554], ["O", 0.3995, 0.4301, 0.6365], ["Ga", 0.6081, 0.9325, 0.2617], ["N", 0.3782, 0.9148, 0.039], ["Zr", 0.1184, 0.1813, 0.0878], ["Zr", 0.6749, 0.3786, 0.1267], ["Zr", 0.3071, 0.9895, 0.6775], ["O", 0.19, 0.7539, 0.325], ["O", 0.0259, 0.0549, 0.1809], ["Zr", 0.1697, 0.4803, 0.9156], ["Zr", 0.1174, 0.9199, 0.2716], ["O", 0.2214, 0.4613, 0.1001], ["O", 0.1272, 0.9553, 0.6719], ["O", 0.2564, 0.1056, 0.5251], ["O", 0.7463, 0.7236, 0.9238], ["O", 0.8753, 0.3851, 0.4156], ["O", 0.497, 0.7476, 0.9035], ["O", 0.6631, 0.4988, 0.5455], ["O", 0.9818, 0.7645, 0.603], ["Ga", 0.7794, 0.2497, 0.4179], ["Ga", 0.497, 0.5818, 0.3324], ["O", 0.8019, 0.2662, 0.8413], ["N", 0.6588, 0.5334, 0.2872], ["Zr", 0.4044, 0.0447, 0.4015], ["N", 0.4278, 0.2363, 0.4013], ["Ga", 0.494, 0.9202, 0.9077], ["O", 0.8127, 0.4579, 0.021], ["Ga", 0.5323, 0.6029, 0.6159], ["Ga", 0.9756, 0.9813, 0.8914], ["Zr", 0.8916, 0.6123, 0.9573], ["Ga", 0.3531, 0.7131, 0.8327], ["N", 0.6363, 0.7415, 0.6554], ["O", 0.8412, 0.6141, 0.736], ["O", 0.4332, 0.6098, 0.4803], ["O", 0.6524, 0.9367, 0.949], ["Ga", 0.3754, 0.2086, 0.8893], ["Zr", 0.7653, 0.8516, 0.0567], ["O", 0.8515, 0.012, 0.0132], ["Zr", 0.4061, 0.4806, 0.0651], ["Ga", 0.8108, 0.7337, 0.6057], ["O", 0.9797, 0.8215, 0.8674]]}, "run_times": ["r²SCAN and HSE06 on the channel's crystal in our DFT code (8 atoms): 26 s on 16 vCPUs (Intel Xeon).", "melt, quench and vibrations of the glass with PET-MAD, 6 runs (115 atoms): 1,080 to 1,860 s each on 4 vCPUs (Intel Xeon).", "r²SCAN relaxation of the glass in our DFT code, 6 runs (115 atoms): 143 to 589 s each on 16 vCPUs (AMD EPYC, Intel Xeon).", "levels of the glass in our DFT code, once with HSE06 and twice with dielectric-dependent PBE0, 6 runs (115 atoms): 314 to 599 s each on 16 vCPUs (AMD EPYC, Intel Xeon).", "melt and quench of the insulator on the channel with PET-MAD, 10 runs (230 atoms): 1,176 to 1,352 s each on 16 vCPUs (AMD EPYC, Intel Xeon).", "r²SCAN relaxation of the stack in our DFT code, 10 runs (230 atoms): 109 to 415 s each on 16 vCPUs (AMD EPYC, Intel Xeon)."]}